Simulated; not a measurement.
{"material": "Al0.67Sc0.33N with Ga on 16.7% of the cation sites, as a (0001) film at 0% biaxial strain", "wanted": "its permittivity, stiffness and piezoelectric constants", "series": ["Al0.67Sc0.33N with 8 X on cation sites, in a cell of 48 formula units, as a film at 0% strain: the element X changes", "Al0.67Sc0.33N with n Ga on cation sites, in a cell of 48 formula units, as a film at 0% strain: the number n changes", "Al0.67Sc0.33N with 8 Ga on cation sites, in a cell of 48 formula units, as a film: the strain changes"], "method": "Plane-wave PAW DFT in our DFT code, at 0 K, in a neutral periodic cell of 48 formula units, Al24Sc16Ga8N48, with a smooth cutoff centred at 570 eV (510 in HSE06). Structures were searched with the learned potential PET-MAD, and relaxed on the forces of r²SCAN+rVV10. The cations are in one fixed quasi-random arrangement. The film is a bulk cell with no surfaces, whose plane is held at this strain from the same composition's stress-free wurtzite phase (positive is tensile). Its height is free. Values in r²SCAN, PBEsol and LDA are each relaxed again in that functional, on its own lattice. Gaps are between the last filled and the first empty level on four k-points that include Γ, after a search for lower electronic states, and HSE06's are on the r²SCAN+rVV10 structures. Optical permittivities and Born charges are by perturbation theory, on k-points that our DFT code refines. The ions' harmonic response, the stiffness and the Berry phases are by finite differences on the k-point (¼, ¼, ¼).", "definitions": "Permittivities are relative and at fixed strain, stiffnesses are at fixed field, and piezoelectric constants are the proper ones. All are those of one domain, with no part from moving walls, hopping defects or a change of phase. Axis 3 is c, from a cation to the anion that it bonds along c, and the tensors are averaged about it. d33f = e33/C33 and e31f = e31 − e33·C13/C33 are a clamped film's, kt² = e33²/(e33² + ε₀·ε33·C33), and the sound speed is the longitudinal one at open circuit. Stiffnesses are the slopes of the stress in the strained state, and C13 is that of σ3. The effective polar frequency is that at which one vibration with all the Born charges' strength would give the ions' part of the permittivity. The shifts are means along axis 3, for a field or a strain along it, and linearity is tested only there. Coordinations are Hoppe's effective ones.", "known_errors": ["Mean errors of r²SCAN+rVV10 against measurements at room temperature, with marks that were set beforehand: undoped wurtzites' stiffness, 5% on 15 values (mark 10%); undoped wurtzites' piezoelectric constants, 17% on 6 values (mark 20%); undoped wurtzites' static permittivity, 8% on 5 values (mark 15%); AlScN's stiffness, 5% on 14 values (mark 10%) and 8% on 6 changes with doping (mark 50%); AlScN's piezoelectric constants e, 10% on 11 values (mark 20%) and 22% on 2 changes with doping (mark 50%); AlScN's piezoelectric constants d, 13% on 7 values (mark 30%); d33 in wurtzite alloys other than AlScN, 57% on 4 values (mark 30%), which misses; their gain in d33, 37% on 6 changes with doping (mark 50%); AlN alloys' coupling, 36% on 7 values (mark 30%) and 65% on 2 changes with doping (mark 50%), which misses; AlN alloys' sound speed, 6% on 5 values (mark 7%) and 20% on 3 changes with doping (mark 50%); AlN alloys' static permittivity, 19% on 8 values (mark 20%); wurtzites' optical permittivity, 12% on 11 values (mark 10%) and 37% on 5 changes with doping (mark 50%), which misses.", "For AlN and its alloys alone, the sizes were off by these amounts: static permittivity −35 to +15% (9 values); constants e −13 to +24% (14 values); constants d −22 to +28% (9 values); coupling −4 to +94% (7 values); stiffness −16 to +14% (19 values); optical permittivity −6 to −3% (3 values).", "Most alloys' measured values are films' or resonators', and laboratories differ by up to about half, so that error may not all be the method's. Strained films, GaN's piezoelectric constants and hosts other than AlN, GaN and ZnO weren't checked against measurements.", "Against denser k-meshes, in three alloys, the semilocal permittivities, stiffnesses and e33 moved by 0.2% at most, and the shears' e by under 2%.", "In 8 polar cells VASP, along our DFT code's patterns of shifts, differed on average by 12.6% in the ions' part of ε33, 1.2% in e33 and 0.3% in C33.", "In 12 nitride alloys, the standard deviation between two or three quasi-random arrangements was 0 to 8% in e33, 1 to 12% in d33f and 0 to 5% in ε33."], "phases": {"wurtzite": {"static_permittivity_33": {"r²SCAN+rVV10": 13.05, "r²SCAN": 13.03, "PBEsol": 13.91, "LDA": 13.72}, "static_permittivity_11": {"r²SCAN+rVV10": 9.73, "r²SCAN": 9.78, "PBEsol": 10.3, "LDA": 10.09}, "optical_permittivity_33": {"r²SCAN+rVV10": 5.39, "r²SCAN": 5.37, "PBEsol": 5.9, "LDA": 5.84}, "optical_permittivity_11": {"r²SCAN+rVV10": 5.16, "r²SCAN": 5.14, "PBEsol": 5.6, "LDA": 5.55}, "e33_C_per_m2": {"r²SCAN+rVV10": 2.34, "r²SCAN": 2.23, "PBEsol": 2.43, "LDA": 2.6}, "e31_C_per_m2": {"r²SCAN+rVV10": -0.71, "r²SCAN": -0.67, "PBEsol": -0.72, "LDA": -0.77}, "e15_C_per_m2": {"r²SCAN+rVV10": -0.25, "r²SCAN": -0.24, "PBEsol": -0.26, "LDA": -0.27}, "d33f_pm_per_V": {"r²SCAN+rVV10": 10.79, "r²SCAN": 10.14, "PBEsol": 12.33, "LDA": 12.97}, "e31f_C_per_m2": {"r²SCAN+rVV10": -2.13, "r²SCAN": -1.98, "PBEsol": -2.31, "LDA": -2.56}, "thickness_coupling_kt2_percent": {"r²SCAN+rVV10": 17.9, "r²SCAN": 16.4, "PBEsol": 19.6, "LDA": 21.7}, "C33_GPa": {"r²SCAN+rVV10": 217, "r²SCAN": 220, "PBEsol": 197, "LDA": 200}, "C11_GPa": {"r²SCAN+rVV10": 306, "r²SCAN": 305, "PBEsol": 290, "LDA": 305}, "C12_GPa": {"r²SCAN+rVV10": 150, "r²SCAN": 146, "PBEsol": 146, "LDA": 157}, "C13_GPa": {"r²SCAN+rVV10": 132, "r²SCAN": 128, "PBEsol": 129, "LDA": 138}, "C44_GPa": {"r²SCAN+rVV10": 96, "r²SCAN": 96, "PBEsol": 90, "LDA": 94}, "sound_speed_along_c_km_per_s": {"r²SCAN+rVV10": 8.29, "r²SCAN": 8.29, "PBEsol": 7.98, "LDA": 8.05}, "gap_eV": {"r²SCAN+rVV10": 3.7, "r²SCAN": 3.75, "PBEsol": 3.23, "LDA": 3.19, "HSE06": 4.58}, "lattice_constants_A": {"r²SCAN+rVV10": [3.27, 5.049], "r²SCAN": [3.273, 5.066], "PBEsol": [3.273, 5.039], "LDA": [3.249, 4.984]}, "what_explains_them_in_r²SCAN+rVV10": {"c_over_a": 1.544, "mean_u": 0.3924, "least_and_most_buckling_of_a_column_A": [0.36, 0.65], "volume_per_cation_site_A3": 23.37, "density_g_per_cm3": 3.844, "by_element": {"Al": {"coordination": 4.0, "bond_A": 1.905, "bader_charge_e": 2.49, "born_charge_11_33_e": [2.65, 2.73], "shift_against_N_pm_per_MV_per_cm": 0.25, "shift_against_N_pm_per_percent_of_strain": 0.99}, "Sc": {"coordination": 4.0, "bond_A": 2.075, "bader_charge_e": 1.88, "born_charge_11_33_e": [3.01, 3.27], "shift_against_N_pm_per_MV_per_cm": 0.45, "shift_against_N_pm_per_percent_of_strain": 2.36}, "Ga": {"coordination": 4.0, "bond_A": 1.964, "bader_charge_e": 1.64, "born_charge_11_33_e": [2.66, 2.86], "shift_against_N_pm_per_MV_per_cm": 0.31, "shift_against_N_pm_per_percent_of_strain": 0.88}, "N": {"coordination": 3.8, "bond_A": 1.956, "bader_charge_e": -2.15, "born_charge_11_33_e": [-2.77, -2.93]}}, "mean_stress_in_the_plane_GPa": 0.0, "effective_polar_frequency_11_33_per_cm": [594, 485], "ions'_part_of_the_permittivity_33": {"linear": 7.66, "between fields of ±1 MV/cm": 7.65}, "with_the_ions_clamped": {"e33_C_per_m2": -0.61, "C33_GPa": 364}, "ions'_part_of_e33_C_per_m2": {"linear": 2.94, "between strains of ±0.5%": 2.95}}}}, "changes": {"from": "Al0.67Sc0.33N with Ga on 16.7% of the cation sites, stress-free", "the wurtzite phase's static permittivity along c": {"r²SCAN+rVV10": 0.0, "r²SCAN": 0.0, "PBEsol": 0.0, "LDA": 0.01, "methods_agree_on_the_sign": "too close to tell"}, "the wurtzite phase's e33, in C/m²": {"r²SCAN+rVV10": 0.0, "r²SCAN": 0.0, "PBEsol": 0.01, "LDA": 0.01, "methods_agree_on_the_sign": "too close to tell"}, "the wurtzite phase's d33 with its plane clamped, in pm/V": {"r²SCAN+rVV10": 0.0, "r²SCAN": 0.02, "PBEsol": 0.02, "LDA": 0.05, "methods_agree_on_the_sign": "too close to tell"}, "the wurtzite phase's thickness coupling kt², in %": {"r²SCAN+rVV10": 0.0, "r²SCAN": 0.1, "PBEsol": 0.1, "LDA": 0.1, "methods_agree_on_the_sign": "too close to tell"}, "the wurtzite phase's C33, in GPa": {"r²SCAN+rVV10": 0, "r²SCAN": 0, "PBEsol": 0, "LDA": 0, "methods_agree_on_the_sign": "too close to tell"}}, "r²SCAN+rVV10_structure_of_the_wurtzite_phase": {"cell_A": [[9.809, 0.0, 0.0], [0.0, 11.327, 0.0], [0.0, 0.0, 10.098]], "fractional_positions": {"Al": "0.9994 0.0096 0.0009; 0.1660 0.2429 0.0023; 0.9974 0.1599 0.2503; 0.9943 0.0070 0.5035; 0.9943 0.1677 0.7535; 0.1578 0.9258 0.2560; 0.9909 0.4951 0.5093; 0.9965 0.6701 0.7463; 0.1596 0.9211 0.7501; 0.3333 0.1676 0.2601; 0.5055 0.4071 0.2603; 0.5105 0.2488 0.4997; 0.3394 0.4962 0.0098; 0.5003 0.7480 0.0004; 0.5089 0.9199 0.2568; 0.5115 0.7501 0.5043; 0.5040 0.9129 0.7474; 0.8333 0.2440 0.0008; 0.6695 0.1614 0.2566; 0.8324 0.2484 0.5035; 0.6735 0.1640 0.7484; 0.8367 0.9227 0.2552; 0.6755 0.5002 0.5032; 0.8394 0.9232 0.7489", "Sc": "0.1613 0.4103 0.2385; 0.9976 0.4969 0.9836; 0.1604 0.7556 0.9998; 0.1587 0.7546 0.4929; 0.3327 0.9981 0.0038; 0.5014 0.2522 0.0016; 0.3364 0.9982 0.4854; 0.3304 0.1639 0.7363; 0.5055 0.4166 0.7406; 0.3383 0.6720 0.2419; 0.3319 0.4958 0.4876; 0.3336 0.6692 0.7491; 0.6691 0.9997 0.9942; 0.8319 0.4106 0.2478; 0.8337 0.7567 0.9914; 0.6692 0.6689 0.2461", "Ga": "0.1539 0.2524 0.5009; 0.1639 0.4135 0.7564; 0.9940 0.6719 0.2572; 0.6728 0.9996 0.5046; 0.8313 0.4113 0.7514; 0.6608 0.4970 0.0024; 0.8292 0.7521 0.5059; 0.6720 0.6692 0.7531", "N": "0.9978 0.0019 0.1910; 0.1652 0.2297 0.1916; 0.9903 0.1657 0.4397; 0.1452 0.4159 0.4433; 0.9993 0.0069 0.6915; 0.1475 0.2523 0.6941; 0.9994 0.1717 0.9429; 0.1819 0.4069 0.9579; 0.9949 0.5127 0.1866; 0.1576 0.7634 0.2109; 0.9850 0.6550 0.4516; 0.1481 0.9299 0.4407; 0.9980 0.5028 0.7027; 0.1535 0.7585 0.7025; 0.9985 0.6674 0.9300; 0.1537 0.9293 0.9384; 0.3361 0.0006 0.2215; 0.5022 0.2435 0.2106; 0.3353 0.1827 0.4515; 0.5191 0.4106 0.4506; 0.3334 0.9834 0.6956; 0.5160 0.2403 0.6878; 0.3257 0.1689 0.9420; 0.4950 0.4244 0.9442; 0.3473 0.4888 0.2040; 0.5048 0.7678 0.1854; 0.3467 0.6764 0.4512; 0.5180 0.9078 0.4429; 0.3223 0.4954 0.6914; 0.5132 0.7545 0.6905; 0.3392 0.6595 0.9647; 0.4993 0.9026 0.9338; 0.6696 0.0011 0.2034; 0.8332 0.2331 0.1892; 0.6713 0.1666 0.4450; 0.8327 0.4118 0.4558; 0.6700 0.9991 0.7017; 0.8339 0.2444 0.6916; 0.6761 0.1714 0.9346; 0.8195 0.4042 0.9473; 0.6546 0.4912 0.1954; 0.8408 0.7651 0.1971; 0.6670 0.6629 0.4517; 0.8392 0.9194 0.4455; 0.6808 0.5077 0.6896; 0.8372 0.7582 0.7024; 0.6568 0.6624 0.9491; 0.8483 0.9298 0.9341"}}, "run_times": ["one phase's search with PET-MAD, and its r²SCAN+rVV10 relaxations in our DFT code, 2 runs (96 atoms): 183 to 266 s each on 4 vCPUs (AMD EPYC).", "one phase's r²SCAN+rVV10 relaxations in our DFT code as a clamped film, with starts and steps from PET-MAD (96 atoms): 154 s on 8 vCPUs (AMD EPYC).", "r²SCAN+rVV10 relaxations and responses to fields and strains, for 1 phase, in our DFT code (96 atoms): 1,034 s on 16 vCPUs (AMD EPYC).", "the phases relaxed again in r²SCAN, in our DFT code, with steps from PET-MAD (96 atoms): 66 s on 8 vCPUs (AMD EPYC).", "r²SCAN relaxations and responses to fields and strains, for 1 phase, in our DFT code (96 atoms): 499 s on 16 vCPUs (AMD EPYC).", "the phases relaxed again in PBEsol, in our DFT code, with steps from PET-MAD (96 atoms): 40 s on 8 vCPUs (AMD EPYC).", "PBEsol relaxations and responses to fields and strains, for 1 phase, in our DFT code (96 atoms): 296 s on 16 vCPUs (AMD EPYC).", "the phases relaxed again in LDA, in our DFT code, with steps from PET-MAD (96 atoms): 67 s on 8 vCPUs (AMD EPYC).", "LDA relaxations and responses to fields and strains, for 1 phase, in our DFT code (96 atoms): 263 s on 16 vCPUs (AMD EPYC).", "HSE06 single points in our DFT code, with a search for lower electronic states (96 atoms): 10 s on one H200."]}